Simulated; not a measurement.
{"formula": "Ca2YbAsCl3", "space_group": "P4/mmm", "property": "a calculation that gave no result", "of": {"calculation": "an absorption spectrum with spin–orbit coupling", "settings": {"gap": "HSE06", "wavelength": 589, "thickness": 500}}, "method": {"name": "an absorption spectrum with spin–orbit coupling, for the crystal as relaxed in r²SCAN+rVV10", "program": "dft"}, "notes": ["The remaining notes are on the crystal's structure and ground state.", "r²SCAN binds trivalent Yb too weakly, by about 0.6 eV for each Yb atom beyond its usual error, and divalent YbCl₂ by 0.4, in our tests against measurement. It also puts Yb's filled 4f levels too high, which narrows the gap of a compound of divalent Yb or closes it.", "The ground state's two gaps alone don't show whether spin–orbit coupling has inverted the bands.", "With spin–orbit coupling a gap in r²SCAN+rVV10 is usually too narrow, unless the bands are inverted, so it needn't be nearer the real one than the gap without."], "caution": "The crystal's structure or ground state is in some doubt; see the notes after the results.", "structure": {"cell": {"a": 5.691, "c": 5.688}, "sites": [["Ca", "2e", 0, 0.5, 0.5], ["Yb", "1a", 0, 0, 0], ["As", "1b", 0, 0, 0.5], ["Cl", "1d", 0.5, 0.5, 0.5], ["Cl", "2f", 0, 0.5, 0]], "relaxed_in": "r²SCAN+rVV10", "starting_structure": "a calculated one from the Open Quantum Materials Database"}, "ground_state": {"method": "r²SCAN+rVV10", "program": "dft", "energy_above_hull_meV_per_atom": 8, "magnetic_order": "none"}, "notes_on_the_results": {"notes": ["With spin–orbit coupling r²SCAN's bands have no gap, against 0.21 eV without it, and a metal's spectrum with the coupling hasn't been set up here.", "The remaining notes are on the crystal's structure and ground state.", "In r²SCAN+rVV10, a gap as narrow as this crystal's is often half the real one, or less."]}, "run_times": {"this_calculation": ["r²SCAN single point, 2 runs (7 atoms): 6 s (48 k-points) and 12 s (200 k-points) on 4 vCPUs (Intel Xeon).", "r²SCAN single point with band energies, 2 runs (7 atoms, 128 k-points): 11 s (bands at 3 k-points) and 17 s (bands at 88 k-points) on 4 vCPUs (Intel Xeon).", "r²SCAN+SOC single point with band energies (7 atoms, 5×5×5 k-mesh, with a search for the band edges over many further k-points): 26 s on 16 vCPUs (Intel Xeon).", "Together these used 10 vCPU-minutes."]}}